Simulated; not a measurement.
{"formula": "WTe2I", "space_group": "Pmmn", "property": "plasma frequency and Fermi velocity", "method": {"name": "r²SCAN+rVV10", "program": "The DFT code and BoltzTraP2 26.3.1", "known_error": "In our tests on 28 metals, its plasma frequencies missed the measured ones by 13% in the median and were mostly too high, most of all in the magnets Fe and FeSn, at 1.7 and 2.6 times the measured."}, "notes": ["BoltzTraP2 interpolated the bands from 220 irreducible k-points. The sums over the Fermi surface are at 300 K, without spin–orbit coupling. The plasma frequency is Drude's, unscreened. All electrons are taken to have one mean free path λ, which isn't calculated. Correlations that make electrons heavier are left out."], "structure": {"origin_choice": 2, "cell": {"a": 3.5, "b": 21.769, "c": 6.238}, "sites": [["W", "4e", 0.25, 0.0047, 0.1779], ["Te", "4e", 0.25, 0.0677, 0.5733], ["Te", "4e", 0.25, 0.5957, 0.9162], ["I", "2a", 0.25, 0.25, 0.3438], ["I", "2a", 0.25, 0.25, 0.8411]], "relaxed_in": "r²SCAN+rVV10", "starting_structure": "a calculated one from the Open Quantum Materials Database"}, "values": {"plasma_frequency_eV": 3.76, "rms_fermi_velocity_1e5_m_per_s": 6.59, "resistivity_times_mean_free_path_1e-16_ohm_m2": 29.7, "lowest_plasma_frequency_eV": 0.59, "highest_plasma_frequency_eV": 5.59, "resistivity_times_mean_free_path_along_best_axis_1e-16_ohm_m2": 16.5, "resistivity_times_mean_free_path_along_worst_axis_1e-16_ohm_m2": 278}, "ground_state": {"method": "r²SCAN+rVV10", "program": "dft", "energy_above_hull_meV_per_atom": 74, "magnetic_order": "none"}, "notes_on_the_results": {"notes": ["The plasma frequency is 5.59 eV along c, 3.30 along a and 0.59 along b, with a root mean square of 3.76. On their own k-mesh, these sums have 0.37 states per eV and atom at the Fermi level.", "The resistivity times λ is 16.5 × 10⁻¹⁶ Ω m² along c, 27.1 along a and 278 along b, with a harmonic mean of 29.7."]}, "run_times": {"this_property": ["r²SCAN+rVV10 single point with band energies (16 atoms, 90 k-points, bands at 48 k-points): 35 s on 4 vCPUs (Intel Xeon 6975P-C).", "r²SCAN+rVV10 single point with band energies, 4 runs (16 atoms, 90 k-points): from 15 s (bands at 108 k-points) to 72 s (bands at 320 k-points) on 16 vCPUs (AMD EPYC), summing to 2.9 min.", "BoltzTraP2, band interpolation and Boltzmann transport, 3 runs (16 atoms, 12 bands): from 6 s (48 irreducible k-points) to 9 s (220 irreducible k-points) on 4 vCPUs (AMD EPYC), summing to 21 s.", "Together these used 50 vCPU-minutes."]}}